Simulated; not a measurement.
{"formula": "HgO2", "space_group": "Pbca", "property": "orbital make-up of the electronic states", "method": {"name": "r²SCAN+rVV10, with Löwdin's projections of the states", "program": "our DFT code", "known_error": "In our tests on 61 crystals, our DFT code and VASP agreed within 0.05 eV on a centre and 1 point on a share nine times in ten, but another choice of orbitals often changes a share by 10 to 60% of itself, and typically moves a centre by 0.1 eV, or by 0.3 for an early metal's d and 0.7 for a metal's p."}, "notes": ["Our DFT code projects the states on free atoms' orbitals, made orthogonal by Löwdin's method, and our own script averages over energy, so counts and shares are approximate.", "A shell's centre is the mean energy of the middle 80% of its filled states, over all its element's atoms, and its marks are the means around their 10% and 90% points. Its count includes its share of the bonds, so a formally empty shell has one too.", "What a shell has below the lowest energy that is counted, as in the 2s bands of N, O and F, is left out, so its count can be short.", "Energies are from the valence-band top, and states are counted down to −12 eV, or −17 for Hg 5d. A shell may have gaps between its marks, so its centre is a mean and needn't be a level. Weight in a distant band can pull a mark far out, and the centre too.", "The shares of the highest filled and the lowest empty state are means over any states that are degenerate with them. Those within 0.3 eV can differ, since a flatter band nearby can outweigh that state.", "These states are calculated without spin–orbit coupling, which would split Hg 5d."], "caution": "Some of these results are doubtful; see the notes after them.", "structure": {"cell": {"a": 4.818, "b": 6.053, "c": 5.975}, "sites": [["Hg", "4a", 0, 0, 0], ["O", "8c", 0.0853, 0.0735, 0.4308]], "relaxed_in": "r²SCAN+rVV10", "starting_structure": "a measured one from the Crystallography Open Database"}, "values": {"filled_shells": {"Hg 5d": {"electrons_per_atom": 9.8, "centre_eV": -6.42, "lower_mark_eV": -7.9, "upper_mark_eV": -4.6}, "O 2p": {"electrons_per_atom": 4.5, "centre_eV": -4.62, "lower_mark_eV": -8.2, "upper_mark_eV": -1.0}}, "shares_within_0.3_eV_of_the_valence_band_top_percent": {"O 2p": 82, "Hg 5d": 14, "the rest": 4}, "shares_within_0.3_eV_of_the_conduction_band_bottom_percent": {"O 2p": 37, "Hg 5d": 9, "the rest": 54}, "shares_of_the_highest_filled_state_percent": {"O 2p": 82, "Hg 5d": 15, "the rest": 3}, "shares_of_the_lowest_empty_state_percent": {"O 2p": 33, "Hg 5d": 9, "the rest": 57}}, "ground_state": {"method": "r²SCAN+rVV10", "program": "our DFT code", "energy_above_hull_meV_per_atom": 302, "magnetic_order": "none"}, "notes_on_the_results": {"notes": ["The rest of the states lies in shells that aren't named, such as most elements' outer s, or in no orbital, as between the atoms. At the conduction-band bottom it is so large that the named shells are a poor description. Most metals' empty p shells aren't projected on, so their neighbours' counts and shares take in part of that weight.", "The remaining notes are on the crystal's structure and ground state.", "At its size, the gap in r²SCAN+rVV10 is typically 20 to 40% too narrow, by our tests, and can be under half the real one."]}, "run_times": {"this_property": ["Our DFT code, r²SCAN+rVV10 single point with density of states (12 atoms, 150 k-points, 1,080-point k-mesh for the density of states): 17 s on 16 vCPUs (AMD EPYC)."]}}